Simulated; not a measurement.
{"formula": "BaCr(PO4)2", "space_group": "P-3", "property": "refractive index and optical absorption", "method": {"name": "r²SCAN+U by independent particles, moved to HSE06's gap, without excitons, local fields, phonons or spin–orbit coupling", "program": "dft", "known_error": "We have no test on magnets, and in our tests on 54 other crystals with direct gaps over 1.2 eV, it missed the refractive index measured below the gap by 3% on average."}, "notes": ["HSE06 can hold up moments and open a false gap in a compound that is really a metal, as many with one d electron or a mixed valence are.", "The onsets share the error of HSE06's gap. In our tests on 44 magnetic insulators of 3d metals, HSE06 missed the measured gap, mostly an edge of absorption, by 0.7 eV on average, and was usually too wide.", "Coordinates of k are in the reciprocal axes of the conventional cell.", "The remaining notes are on the crystal's structure and ground state.", "r²SCAN+U can choose the wrong magnetic order, or give one to a crystal that really has none."], "caution": "Some of these results are doubtful; see the notes after them.", "values": {"refractive_index_at_long_wavelengths": 1.99, "electronic_permittivity": 3.97, "refractive_index_at_589_nm": 2.47, "refractive_index_at_589_nm_by_polarisation": {"across c": 2.57, "along c": 2.25}, "birefringence_at_long_wavelengths": 0.03, "birefringence_at_589_nm": 0.322, "abbe_number": null, "onset_of_direct_absorption_at_1_per_μm_eV": 2.15, "onset_above_band_gap_eV": 0.14, "onset_of_direct_absorption_at_10_per_μm_eV": 2.24, "direct_absorption_at_589_nm_per_μm": 0, "efficiency_of_an_ideal_solar_cell_0.5_μm_thick_by_direct_absorption_percent": 18.0}, "structure": {"cell": {"a": 4.84, "c": 7.595}, "sites": [["Ba", "1a", 0, 0, 0], ["Cr", "1b", 0, 0, 0.5], ["P", "2d", "1/3", "2/3", 0.2868], ["O", "2d", "1/3", "2/3", 0.087], ["O", "6g", 0.0607, 0.3406, 0.3506]], "relaxed_in": "r²SCAN+U (U = 1 eV on Cr)", "starting_structure": "a calculated one from the Alexandria database"}, "ground_state": {"method": "r²SCAN+U", "program": "dft", "energy_above_hull_meV_per_atom": 16, "magnetic_order": "ferromagnetic", "kind_of_order_is_decided_in_this_method": false}, "notes_on_the_results": {"notes": ["Every transition is moved up by 1.38 eV, which makes the least direct gap 2.15 eV, as in HSE06. The band gap in HSE06 is 2.00 eV, and without phonons nothing is absorbed between the two.", "The transition across r²SCAN+U's least direct gap, at a point near k = (0.12, 0.33, 0.05), is weak: its Kane energy 2|p|²/m is 0.01 eV, as a mean over polarisations. No transition at that point up to 3.0 eV higher has a mean Kane energy of 1 eV. But absorption is strong just above that gap, so the transition across the least direct gap doesn't describe the edge.", "Up to 9 eV, the mean ε₂, smoothed by 0.1 eV, has 6 peaks, of which the lowest in energy and the most prominent are 2.6 at 2.3 eV, 4.0 at 2.9 eV, 2.8 at 5.8 eV and 2.9 at 6.9 eV.", "The mean index doesn't rise from 656 nm to 486, where it is 2.23 and 2.14, so it has no Abbe number.", "Sunlight (AM1.5G) offers 14.5 mA/cm² above the band gap of 2.00 eV, of which a film 500 nm thick on a mirror, with no reflection at its front, absorbs 11.5 by direct transitions. With only the radiative loss of a perfect absorber with that gap, a film's efficiency would be 18.0%. That is as uncertain as the absorption near the edge.", "The shift exceeds the gap that it corrects, so the strength of the absorption near the edge is uncertain. Where that absorption is strong, the index is uncertain too, even at long wavelengths. In a magnet one shift for all transitions is crude, and those within an ion's own shell, which colour many such crystals, are missing.", "The remaining notes are on the crystal's structure and ground state.", "Another structure of this formula, one from OQMD in space group C2/m, lies 9 meV per atom below the crystal.", "The magnetic order is undecided, since the lowest states are too close to rank with confidence.", "In our tests on oxides of tetravalent or pentavalent Cr, so narrow a gap in r²SCAN with a U was typically a quarter of HSE06's. So it may be several times too narrow, though the only one that we could set against measurement was too wide."]}, "run_times": {"this_property": ["HSE06 single point with band energies (12 atoms, 48 k-points, bands at 4 k-points, spin-polarised): 24 s on 16 vCPUs (AMD EPYC).", "r²SCAN+U single point with independent-particle optics, 2 runs (12 atoms, 288 k-points, spin-polarised): 17 s (1 k-point for the optics, 26 empty bands) and 2.3 min (45 empty bands, k·p interpolation between the k-points) on 16 vCPUs (AMD EPYC).", "Together these used 47 vCPU-minutes."]}}